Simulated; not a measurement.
{"formula": "C6H15N3O10P2", "space_group": "P2_1", "property": "electric field gradients and quadrupole couplings", "method": {"name": "r²SCAN+rVV10", "program": "dft", "known_error": "In our tests on 74 crystals, 83 quadrupole couplings of various elements lay typically 10% from the measured ones, and within 25% four times in five, though small ones can be far off."}, "notes": ["The gradients are for atoms at rest. Vzz is the tensor's principal value of largest size. A coupling is the size of eQVzz/h, for the isotope's tabulated quadrupole moment Q (Stone, IAEA, INDC(NDS)-0833, 2021). A site's number counts its element's sites in the structure's order.", "Our tests had no ²H, and no ¹⁴N in a molecule. Where water or a CH₃, NH₃ or NH₄ group turns, a measured coupling is an average, and can be far smaller.", "The remaining notes are on the crystal's structure and ground state.", "In a crystal of molecules, the gap in r²SCAN+rVV10 was typically 35 to 45% narrower than by G₀W₀ in our tests."], "caution": "Some of these results are doubtful; see the notes after them.", "structure": {"cell": {"a": 8.729, "b": 8.878, "c": 8.844, "beta": 110.5}, "sites": [["C", "2a", 0.014, 0, 0.3774], ["C", "2a", 0.0772, 0.7283, 0.7027], ["C", "2a", 0.1452, 0.0951, 0.4254], ["C", "2a", 0.3216, 0.0669, 0.5149], ["C", "2a", 0.3937, 0.5515, 0.4961], ["C", "2a", 0.4239, 0.0659, 0.4048], ["H", "2a", 0.0063, 0.8799, 0.3894], ["H", "2a", 0.014, 0.4101, 0.9789], ["H", "2a", 0.1363, 0.6476, 0.3462], ["H", "2a", 0.1581, 0.8206, 0.7575], ["H", "2a", 0.1571, 0.3325, 0.3952], ["H", "2a", 0.2385, 0.5422, 0.7594], ["H", "2a", 0.2591, 0.9435, 0.2129], ["H", "2a", 0.2798, 0.5895, 0.088], ["H", "2a", 0.2814, 0.0539, 0.9283], ["H", "2a", 0.3354, 0.9583, 0.5763], ["H", "2a", 0.3348, 0.2677, 0.0762], ["H", "2a", 0.3705, 0.153, 0.6073], ["H", "2a", 0.383, 0.8359, 0.3576], ["H", "2a", 0.4042, 0.1687, 0.3333], ["H", "2a", 0.4555, 0.9271, 0.2281], ["P", "2a", 0.0062, 0.1644, 0.9075], ["P", "2a", 0.473, 0.4657, 0.048], ["O", "2a", 0.0145, 0.6452, 0.2751], ["O", "2a", 0.0643, 0.8218, 0.0715], ["O", "2a", 0.099, 0.5484, 0.0478], ["O", "2a", 0.1874, 0.1521, 1.0054], ["O", "2a", 0.3187, 0.6723, 0.4385], ["O", "2a", 0.3334, 0.4231, 0.4802], ["O", "2a", 0.3383, 0.9812, 0.8758], ["O", "2a", 0.4011, 0.6042, 0.1097], ["O", "2a", 0.409, 0.4544, 0.8674], ["O", "2a", 0.4407, 0.321, 0.1329], ["N", "2a", 0.0839, 0.2366, 0.3728], ["N", "2a", 0.1217, 0.5855, 0.7003], ["N", "2a", 0.3764, 0.9349, 0.2933]], "relaxed_in": "r²SCAN+rVV10", "starting_structure": "a measured one from the Crystallography Open Database"}, "values": {"sites": {"C1": {"Vzz_1e21_V_per_m2": -2.37, "asymmetry": 0.41}, "C2": {"Vzz_1e21_V_per_m2": -2.28, "asymmetry": 0.18}, "C3": {"Vzz_1e21_V_per_m2": -2.27, "asymmetry": 0.45}, "C4": {"Vzz_1e21_V_per_m2": -1.43, "asymmetry": 0.97}, "C5": {"Vzz_1e21_V_per_m2": 3.73, "asymmetry": 0.27}, "C6": {"Vzz_1e21_V_per_m2": 3.44, "asymmetry": 0.33}, "H1": {"Vzz_1e21_V_per_m2": 2.88, "asymmetry": 0.1, "isotope": "2H", "quadrupole_coupling_size_MHz": 0.199, "highest_NQR_line_MHz": 0.154}, "H2": {"Vzz_1e21_V_per_m2": 1.89, "asymmetry": 0.18, "isotope": "2H", "quadrupole_coupling_size_MHz": 0.131, "highest_NQR_line_MHz": 0.104}, "H3": {"Vzz_1e21_V_per_m2": 1.97, "asymmetry": 0.13, "isotope": "2H", "quadrupole_coupling_size_MHz": 0.136, "highest_NQR_line_MHz": 0.107}, "H4": {"Vzz_1e21_V_per_m2": 2.68, "asymmetry": 0.1, "isotope": "2H", "quadrupole_coupling_size_MHz": 0.186, "highest_NQR_line_MHz": 0.144}, "H5": {"Vzz_1e21_V_per_m2": 2.38, "asymmetry": 0.15, "isotope": "2H", "quadrupole_coupling_size_MHz": 0.165, "highest_NQR_line_MHz": 0.13}, "H6": {"Vzz_1e21_V_per_m2": 2.31, "asymmetry": 0.15, "isotope": "2H", "quadrupole_coupling_size_MHz": 0.159, "highest_NQR_line_MHz": 0.126}, "H7": {"Vzz_1e21_V_per_m2": 3.09, "asymmetry": 0.03, "isotope": "2H", "quadrupole_coupling_size_MHz": 0.213, "highest_NQR_line_MHz": 0.162}, "H8": {"Vzz_1e21_V_per_m2": 2.3, "asymmetry": 0.17, "isotope": "2H", "quadrupole_coupling_size_MHz": 0.159, "highest_NQR_line_MHz": 0.126}, "H9": {"Vzz_1e21_V_per_m2": 2.17, "asymmetry": 0.16, "isotope": "2H", "quadrupole_coupling_size_MHz": 0.15, "highest_NQR_line_MHz": 0.119}, "H10": {"Vzz_1e21_V_per_m2": 2.68, "asymmetry": 0.04, "isotope": "2H", "quadrupole_coupling_size_MHz": 0.185, "highest_NQR_line_MHz": 0.141}, "H11": {"Vzz_1e21_V_per_m2": 2.67, "asymmetry": 0.11, "isotope": "2H", "quadrupole_coupling_size_MHz": 0.184, "highest_NQR_line_MHz": 0.143}, "H12": {"Vzz_1e21_V_per_m2": 2.7, "asymmetry": 0.05, "isotope": "2H", "quadrupole_coupling_size_MHz": 0.187, "highest_NQR_line_MHz": 0.142}, "H13": {"Vzz_1e21_V_per_m2": 2.53, "asymmetry": 0.04, "isotope": "2H", "quadrupole_coupling_size_MHz": 0.175, "highest_NQR_line_MHz": 0.133}, "H14": {"Vzz_1e21_V_per_m2": 2.63, "asymmetry": 0.05, "isotope": "2H", "quadrupole_coupling_size_MHz": 0.181, "highest_NQR_line_MHz": 0.138}, "H15": {"Vzz_1e21_V_per_m2": 2.27, "asymmetry": 0.04, "isotope": "2H", "quadrupole_coupling_size_MHz": 0.157, "highest_NQR_line_MHz": 0.12}, "P1": {"Vzz_1e21_V_per_m2": -2.47, "asymmetry": 0.8}, "P2": {"Vzz_1e21_V_per_m2": -2.75, "asymmetry": 0.28}, "O1": {"Vzz_1e21_V_per_m2": 10.7, "asymmetry": 0.85, "isotope": "17O", "quadrupole_coupling_size_MHz": 6.61, "highest_NQR_line_MHz": 1.79}, "O2": {"Vzz_1e21_V_per_m2": 11.2, "asymmetry": 0.74, "isotope": "17O", "quadrupole_coupling_size_MHz": 6.9, "highest_NQR_line_MHz": 1.91}, "O3": {"Vzz_1e21_V_per_m2": 8.26, "asymmetry": 0.7, "isotope": "17O", "quadrupole_coupling_size_MHz": 5.11, "highest_NQR_line_MHz": 1.42}, "O4": {"Vzz_1e21_V_per_m2": 8.53, "asymmetry": 0.3, "isotope": "17O", "quadrupole_coupling_size_MHz": 5.28, "highest_NQR_line_MHz": 1.56}, "O5": {"Vzz_1e21_V_per_m2": -10.7, "asymmetry": 0.88, "isotope": "17O", "quadrupole_coupling_size_MHz": 6.64, "highest_NQR_line_MHz": 1.79}, "O6": {"Vzz_1e21_V_per_m2": -13.0, "asymmetry": 0.41, "isotope": "17O", "quadrupole_coupling_size_MHz": 8.06, "highest_NQR_line_MHz": 2.34}, "O7": {"Vzz_1e21_V_per_m2": 11.5, "asymmetry": 0.78, "isotope": "17O", "quadrupole_coupling_size_MHz": 7.09, "highest_NQR_line_MHz": 1.95}, "O8": {"Vzz_1e21_V_per_m2": 11.0, "asymmetry": 0.95, "isotope": "17O", "quadrupole_coupling_size_MHz": 6.78, "highest_NQR_line_MHz": 1.81}, "O9": {"Vzz_1e21_V_per_m2": 7.81, "asymmetry": 0.35, "isotope": "17O", "quadrupole_coupling_size_MHz": 4.83, "highest_NQR_line_MHz": 1.42}, "O10": {"Vzz_1e21_V_per_m2": 11.8, "asymmetry": 0.82, "isotope": "17O", "quadrupole_coupling_size_MHz": 7.32, "highest_NQR_line_MHz": 2.0}, "N1": {"Vzz_1e21_V_per_m2": 3.19, "asymmetry": 0.79, "Vzz_axis": "at 89° to the line to its nearest atom, an H", "isotope": "14N", "quadrupole_coupling_size_MHz": 1.58, "highest_NQR_line_MHz": 1.5}, "N2": {"Vzz_1e21_V_per_m2": 3.13, "asymmetry": 0.69, "Vzz_axis": "at 90° to the line to its nearest atom, an H", "isotope": "14N", "quadrupole_coupling_size_MHz": 1.54, "highest_NQR_line_MHz": 1.43}, "N3": {"Vzz_1e21_V_per_m2": 2.48, "asymmetry": 0.57, "Vzz_axis": "towards a neighbouring C", "isotope": "14N", "quadrupole_coupling_size_MHz": 1.23, "highest_NQR_line_MHz": 1.1}}}, "ground_state": {"method": "r²SCAN+rVV10", "program": "dft", "energy_above_hull_meV_per_atom": 99, "magnetic_order": "none"}, "notes_on_the_results": {"notes": ["By Löwdin's projections, N1's p orbital along the axis of Vzz holds 1.18 electrons, and the two across it 1.39 each on average; N2's p orbital along the axis of Vzz holds 1.18 electrons, and the two across it 1.38 each on average; N3's p orbital along the axis of Vzz holds 1.26 electrons, and the two across it 1.42 each on average. These counts move charge from anions to cations, so they compare only between sites with like neighbours, and to about 0.03 electron. In our tests such counts followed large changes of a gradient, but not always those of about 10%.", "Where the asymmetry is near 1, Vzz's sign and axis say little."]}, "run_times": {"this_property": ["r²SCAN+rVV10 single point with electric field gradients (72 atoms, 72 k-points): 43 s on 16 vCPUs (AMD EPYC).", "r²SCAN+rVV10 single point (72 atoms, 72 k-points): 64 s on 16 vCPUs (AMD EPYC).", "Together these used 29 vCPU-minutes."]}}